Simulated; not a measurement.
{"material": "amorphous AlN on GaSb", "family": "amorphous insulators on silicon, germanium and other cubic channels", "design": {"channel": "GaSb", "host": "Al", "guest": null, "share": 0.1, "nitrogen": 1}, "what": "one periodic stack of amorphous AlN and GaSb(001), with two interfaces", "formula": "Al110Ga48N118Sb40", "method": "A stack is periodic, with two abrupt interfaces on GaSb(001), and has no native oxide, interlayer, hydrogen or fixed charge. Both of the channel's faces end in Ga. The insulator has just enough extra anions to take the electrons of the faces' cut bonds. The insulator was melted and quenched between the faces by the learned potential PET-MAD, with every mass set to 25 u, under restraints that keep the channel whole, its back bonds free of anions, the anions apart and the film unpolarised. Then r²SCAN relaxed it for up to about eight steps at one k-point, with the channel's inner planes held, and lined up the two sides by the potentials at their atoms. The insulator's edges are medians over 6 cells of the glass alone, which PET-MAD quenched and r²SCAN relaxed. They are from PBE0 with 1/ε∞ of exact exchange, in one snapshot of PET-MAD's zero-point and 300 K vibrations. The channel's edges are HSE06's at r²SCAN's lattice, with the valence edge raised as spin–orbit coupling raises r²SCAN's. The code is our DFT code, but for the channel's lattice and spin–orbit shift and the glass's ε∞, which are VASP's.", "check_against_measurements": {"summary": "This method failed its check, against internal photoemission from one group on 12 channels and photoemission from seven groups on silicon. Between channels, a change in the insulator's conduction edge over the channel's valence edge was 0.68 eV off (root mean square), where 0.5 was allowed and predicting no change gives 0.70. A change of insulator was 0.69 eV off for electrons, against 0.64, and 0.87 for holes, against 0.92. Without silica, both were about twice as far off as predicting no change. Against internal photoemission, the conduction edges of insulators other than silica lay 0.5 eV too low on silicon, on average, and 0.5 eV too high on germanium. Barriers for holes were 0.7 eV too high on average, and Al₂O₃'s and HfO₂'s on silicon 0.9 to 2.3 eV too high. Nine of the alloy channels weren't compared, SiGe among them. The channel's gap, which the barrier for electrons subtracts, is unchecked, as are the density, the permittivity and the bonds.", "properties": {}}, "caveats": ["The potential feels no long-range field, and it sets where the ions near the interface end up, and so the interface's dipole. Melting eight pairs again in r²SCAN moved their mean barriers by up to 0.7 eV, and the standard errors leave that out.", "A stack has a gap if r²SCAN gives it over 0.3 eV at its one k-point. The others are averaged in, and the mean is unsound if they are the majority.", "By our own rule, a cell is partly crystallised if its cations' strongest Bragg peak is over half a perfect crystal's. Glassy ones have 0.15 to 0.4 of it, and some lie between.", "The hybrid's gaps of these glasses can miss those of real films by about 2 eV either way. Silica's is 9.9 eV against a measured 8.9 (Afanas'ev and Stesmans, 2000)."], "this_stack": {"electron_barrier_ev": 1.653, "hole_barrier_ev": 1.469, "r2scan_gap_at_one_k_point_ev": 0.048}, "mean_of_all_stacks": {"electron_barrier_ev": 1.417, "hole_barrier_ev": 1.705, "percent_with_a_gap": 50.0}, "partly_crystallised": false, "strongest_bragg_peak_of_the_cations": 0.142, "mean_atom_of_the_channel_faces": {"bonds_to_insulator_anions": 1.438, "bonds_to_insulator_cations": 0.25, "bonds_along_the_face": 0.125, "share_with_under_four_bonds": 0.375}, "largest_force_left_ev_angstrom": 0.043, "quench_ps": 13.8, "structure_from_learned_potential": {"lattice_angstrom": [[12.272, 0.0, 0.0], [0.0, 12.272, 0.0], [0.0, 0.0, 35.852]], "sites_fractional": [["Ga", 0.0586, 0.0525, 0.4249], ["Ga", 0.2757, 0.2549, 0.4279], ["Ga", 0.045, 0.5223, 0.4178], ["Ga", 0.2816, 0.7748, 0.4295], ["Ga", 0.4588, 0.9683, 0.4242], ["Ga", 0.7978, 0.2905, 0.4389], ["Ga", 0.5438, 0.5514, 0.4281], ["Ga", 0.6901, 0.6974, 0.4342], ["Sb", 0.1423, 0.3694, 0.3806], ["Sb", 0.3908, 0.1326, 0.3821], ["Sb", 0.1335, 0.8804, 0.3874], ["Sb", 0.3874, 0.6344, 0.3842], ["Sb", 0.6394, 0.3816, 0.3915], ["Sb", 0.8903, 0.146, 0.3871], ["Sb", 0.6294, 0.8731, 0.3905], ["Sb", 0.8782, 0.6365, 0.3907], ["Ga", 0.0048, 0.2563, 0.3399], ["Ga", 0.2549, 0.0039, 0.3427], ["Ga", 0.0009, 0.754, 0.3445], ["Ga", 0.2586, 0.5083, 0.3418], ["Ga", 0.5187, 0.2639, 0.3433], ["Ga", 0.7576, 0.0094, 0.3464], ["Ga", 0.5074, 0.7585, 0.3418], ["Ga", 0.7582, 0.5037, 0.3457], ["Sb", 0.125, 0.125, 0.2995], ["Sb", 0.375, 0.375, 0.2995], ["Sb", 0.125, 0.625, 0.2995], ["Sb", 0.375, 0.875, 0.2995], ["Sb", 0.625, 0.125, 0.2995], ["Sb", 0.875, 0.375, 0.2995], ["Sb", 0.625, 0.625, 0.2995], ["Sb", 0.875, 0.875, 0.2995], ["Ga", 0.0, 0.0, 0.2567], ["Ga", 0.25, 0.25, 0.2567], ["Ga", 0.0, 0.5, 0.2567], ["Ga", 0.25, 0.75, 0.2567], ["Ga", 0.5, 0.0, 0.2567], ["Ga", 0.75, 0.25, 0.2567], ["Ga", 0.5, 0.5, 0.2567], ["Ga", 0.75, 0.75, 0.2567], ["Sb", 0.125, 0.375, 0.2139], ["Sb", 0.375, 0.125, 0.2139], ["Sb", 0.125, 0.875, 0.2139], ["Sb", 0.375, 0.625, 0.2139], ["Sb", 0.625, 0.375, 0.2139], ["Sb", 0.875, 0.125, 0.2139], ["Sb", 0.625, 0.875, 0.2139], ["Sb", 0.875, 0.625, 0.2139], ["Ga", 0.0, 0.25, 0.1711], ["Ga", 0.25, 0.0, 0.1711], ["Ga", 0.0, 0.75, 0.1711], ["Ga", 0.25, 0.5, 0.1711], ["Ga", 0.5, 0.25, 0.1711], ["Ga", 0.75, 0.0, 0.1711], ["Ga", 0.5, 0.75, 0.1711], ["Ga", 0.75, 0.5, 0.1711], ["Sb", 0.125, 0.125, 0.1284], ["Sb", 0.375, 0.375, 0.1284], ["Sb", 0.125, 0.625, 0.1284], ["Sb", 0.375, 0.875, 0.1284], ["Sb", 0.625, 0.125, 0.1284], ["Sb", 0.875, 0.375, 0.1284], ["Sb", 0.625, 0.625, 0.1284], ["Sb", 0.875, 0.875, 0.1284], ["Ga", 0.003, 0.9945, 0.0828], ["Ga", 0.2439, 0.2542, 0.0844], ["Ga", 0.0058, 0.4951, 0.0859], ["Ga", 0.2418, 0.7565, 0.0839], ["Ga", 0.4927, 0.0065, 0.0861], ["Ga", 0.742, 0.2529, 0.0858], ["Ga", 0.4905, 0.5053, 0.0847], ["Ga", 0.746, 0.7527, 0.0875], ["Sb", 0.1219, 0.3778, 0.0371], ["Sb", 0.3681, 0.1302, 0.0406], ["Sb", 0.1149, 0.8656, 0.0339], ["Sb", 0.3428, 0.6155, 0.0405], ["Sb", 0.6114, 0.3733, 0.0429], ["Sb", 0.8576, 0.1155, 0.0421], ["Sb", 0.6029, 0.8626, 0.0459], ["Sb", 0.875, 0.6254, 0.0486], ["Ga", 0.9378, 0.2894, 0.0105], ["Ga", 0.2317, 0.0179, 0.9969], ["Ga", 0.9897, 0.6977, 0.992], ["Ga", 0.2055, 0.5337, 0.981], ["Ga", 0.4608, 0.2829, 0.9972], ["Ga", 0.7241, 0.9838, 0.004], ["Ga", 0.4705, 0.7396, 0.0019], ["Ga", 0.756, 0.4953, 0.008], ["N", 0.5002, 0.5505, 0.9058], ["N", 0.6739, 0.4576, 0.8496], ["Al", 0.0217, 0.4933, 0.8378], ["Al", 0.3369, 0.8438, 0.5894], ["N", 0.2664, 0.7122, 0.477], ["Al", 0.4439, 0.0176, 0.6388], ["N", 0.5092, 0.2531, 0.8736], ["Al", 0.8948, 0.0479, 0.7933], ["Al", 0.8006, 0.8743, 0.6365], ["Al", 0.6841, 0.4723, 0.5753], ["N", 0.194, 0.8009, 0.6035], ["Al", 0.8375, 0.2344, 0.8251], ["Al", 0.5442, 0.2265, 0.9235], ["N", 0.2935, 0.8901, 0.5415], ["N", 0.4409, 0.8361, 0.8156], ["Al", 0.4366, 0.3965, 0.4928], ["Al", 0.1443, 0.6635, 0.6209], ["N", 0.7369, 0.95, 0.6771], ["Al", 0.675, 0.2484, 0.5154], ["Al", 0.7302, 0.6849, 0.5783], ["N", 0.828, 0.9665, 0.5117], ["N", 0.4348, 0.0324, 0.7461], ["N", 0.5978, 0.3537, 0.5896], ["Al", 0.8743, 0.6844, 0.7196], ["Al", 0.4963, 0.9427, 0.852], ["Al", 0.8929, 0.6274, 0.6289], ["Al", 0.7771, 0.0438, 0.7183], ["N", 0.7995, 0.4185, 0.7776], ["Al", 0.6808, 0.2808, 0.6787], ["N", 0.8667, 0.3905, 0.9798], ["Al", 0.6808, 0.0783, 0.6502], ["Al", 0.4867, 0.6513, 0.5761], ["N", 0.6175, 0.9107, 0.5483], ["Al", 0.5604, 0.5581, 0.858], ["Al", 0.0165, 0.8703, 0.8913], ["Al", 0.5131, 0.9299, 0.7781], ["Al", 0.317, 0.463, 0.5833], ["Al", 0.9237, 0.8474, 0.578], ["Al", 0.5472, 0.1806, 0.8284], ["Al", 0.0759, 0.0495, 0.5489], ["Al", 0.888, 0.2757, 0.6573], ["Al", 0.2665, 0.0357, 0.478], ["Al", 0.592, 0.8703, 0.5962], ["N", 0.6839, 0.2498, 0.8245], ["N", 0.5897, 0.7037, 0.6872], ["N", 0.9028, 0.7352, 0.9514], ["Al", 0.7572, 0.4085, 0.9407], ["Al", 0.0052, 0.6196, 0.913], ["Al", 0.822, 0.4782, 0.8595], ["N", 0.6097, 0.6853, 0.838], ["Al", 0.6687, 0.3821, 0.7971], ["Al", 0.2395, 0.0353, 0.8563], ["N", 0.1186, 0.7003, 0.6712], ["N", 0.2918, 0.5205, 0.9385], ["N", 0.826, 0.6122, 0.6772], ["Al", 0.4678, 0.5106, 0.779], ["Al", 0.8163, 0.4409, 0.5094], ["Al", 0.3785, 0.0799, 0.793], ["Al", 0.0943, 0.3495, 0.6891], ["Al", 0.3401, 0.5608, 0.6513], ["Al", 0.6969, 0.6517, 0.6516], ["N", 0.3929, 0.5013, 0.6996], ["N", 0.6453, 0.1396, 0.7007], ["Al", 0.2738, 0.1897, 0.7027], ["N", 0.0783, 0.3294, 0.5883], ["N", 0.1159, 0.0765, 0.597], ["N", 0.4435, 0.7048, 0.5263], ["Al", 0.4811, 0.3816, 0.711], ["Al", 0.0091, 0.2813, 0.548], ["N", 0.1152, 0.5166, 0.799], ["Al", 0.1627, 0.1654, 0.9202], ["N", 0.9821, 0.7646, 0.4784], ["N", 0.4388, 0.5411, 0.6099], ["Al", 0.9844, 0.4473, 0.9514], ["Al", 0.372, 0.949, 0.7103], ["N", 0.3626, 0.9235, 0.4625], ["Al", 0.3375, 0.2416, 0.6382], ["Al", 0.0929, 0.6055, 0.7097], ["Al", 0.4091, 0.4338, 0.9191], ["N", 0.9551, 0.8032, 0.7138], ["Al", 0.8656, 0.6915, 0.5014], ["N", 0.1532, 0.4664, 0.7123], ["Al", 0.4806, 0.269, 0.5613], ["Al", 0.3603, 0.0552, 0.9165], ["N", 0.4375, 0.561, 0.8264], ["N", 0.772, 0.6865, 0.759], ["N", 0.7708, 0.3631, 0.5479], ["N", 0.0603, 0.5793, 0.9643], ["N", 0.3581, 0.9512, 0.8761], ["N", 0.2038, 0.0904, 0.5213], ["Al", 0.8193, 0.0551, 0.5572], ["N", 0.2145, 0.6539, 0.7403], ["Al", 0.4041, 0.3131, 0.7735], ["Al", 0.9982, 0.4445, 0.484], ["Al", 0.2769, 0.5081, 0.7338], ["Al", 0.9674, 0.9054, 0.4981], ["Al", 0.9434, 0.9257, 0.7396], ["Al", 0.1229, 0.9103, 0.8159], ["Al", 0.981, 0.0435, 0.6218], ["N", 0.9483, 0.1443, 0.541], ["N", 0.0661, 0.9538, 0.6561], ["N", 0.0893, 0.3637, 0.927], ["Al", 0.6449, 0.3223, 0.8704], ["Al", 0.1795, 0.9518, 0.6214], ["Al", 0.5779, 0.0527, 0.5628], ["N", 0.3946, 0.2196, 0.8115], ["N", 0.5357, 0.308, 0.5143], ["N", 0.7606, 0.5664, 0.6095], ["Al", 0.9983, 0.2992, 0.8925], ["N", 0.1253, 0.6747, 0.5372], ["Al", 0.0087, 0.6051, 0.5538], ["Al", 0.9658, 0.0579, 0.8782], ["N", 0.7979, 0.8274, 0.8328], ["N", 0.1528, 0.12, 0.7253], ["N", 0.5805, 0.0185, 0.6161], ["N", 0.4751, 0.7182, 0.9528], ["N", 0.6149, 0.8504, 0.7511], ["Al", 0.1589, 0.6846, 0.8658], ["Al", 0.7836, 0.9601, 0.8606], ["N", 0.6205, 0.6013, 0.5547], ["Al", 0.8437, 0.5585, 0.7782], ["Al", 0.108, 0.2168, 0.6204], ["Al", 0.3589, 0.816, 0.5042], ["Al", 0.2116, 0.4131, 0.4935], ["N", 0.6353, 0.9276, 0.8773], ["N", 0.984, 0.4073, 0.658], ["Al", 0.167, 0.6565, 0.787], ["N", 0.2732, 0.1577, 0.8846], ["Al", 0.7505, 0.8319, 0.7806], ["Al", 0.8621, 0.3163, 0.7475], ["Al", 0.4694, 0.7734, 0.6549], ["Al", 0.3767, 0.6461, 0.9197], ["Al", 0.4925, 0.6982, 0.8086], ["Al", 0.6148, 0.8785, 0.6983], ["Al", 0.3242, 0.8172, 0.8497], ["Al", 0.0629, 0.4482, 0.7546], ["N", 0.3144, 0.4749, 0.5283], ["N", 0.4482, 0.3189, 0.9493], ["N", 0.9921, 0.1701, 0.6504], ["N", 0.0148, 0.5854, 0.6033], ["N", 0.0161, 0.3166, 0.7351], ["Al", 0.0504, 0.074, 0.6864], ["N", 0.0798, 0.3223, 0.5024], ["Al", 0.0748, 0.4522, 0.6172], ["N", 0.8784, 0.5145, 0.913], ["N", 0.8588, 0.0817, 0.8427], ["Al", 0.8978, 0.7212, 0.8438], ["N", 0.0114, 0.7331, 0.8781], ["Al", 0.3178, 0.0433, 0.5582], ["N", 0.544, 0.3882, 0.7654], ["Al", 0.8692, 0.1017, 0.4915], ["Al", 0.6306, 0.7004, 0.7408], ["Al", 0.1791, 0.9951, 0.7542], ["N", 0.8942, 0.1938, 0.7793], ["Al", 0.8018, 0.6296, 0.9369], ["N", 0.0957, 0.9676, 0.8643], ["N", 0.3908, 0.1276, 0.6699], ["N", 0.3251, 0.9832, 0.6099], ["N", 0.2416, 0.8948, 0.721], ["N", 0.7158, 0.9419, 0.9565], ["Al", 0.1942, 0.4522, 0.9036], ["N", 0.833, 0.7566, 0.5488], ["N", 0.4455, 0.1213, 0.5565], ["N", 0.8079, 0.9604, 0.7634], ["N", 0.8589, 0.9777, 0.6002], ["N", 0.2373, 0.066, 0.9498], ["Al", 0.4551, 0.6356, 0.7089], ["N", 0.1909, 0.1313, 0.4457], ["N", 0.5035, 0.0806, 0.9319], ["N", 0.4672, 0.7813, 0.6038], ["N", 0.005, 0.0507, 0.4746], ["N", 0.9187, 0.5475, 0.5177], ["N", 0.7116, 0.7253, 0.9134], ["N", 0.923, 0.3574, 0.8524], ["N", 0.2042, 0.2632, 0.6617], ["N", 0.9215, 0.7814, 0.6275], ["N", 0.6844, 0.2996, 0.9193], ["N", 0.0356, 0.9662, 0.7787], ["Al", 0.5919, 0.6349, 0.9359], ["N", 0.8939, 0.5811, 0.8282], ["N", 0.692, 0.7791, 0.6192], ["Al", 0.3135, 0.478, 0.8281], ["Al", 0.1121, 0.6777, 0.4864], ["N", 0.7556, 0.2159, 0.6359], ["N", 0.2195, 0.524, 0.6209], ["N", 0.0359, 0.9037, 0.5463], ["N", 0.6966, 0.1469, 0.5552], ["N", 0.491, 0.539, 0.478], ["N", 0.9323, 0.0673, 0.717], ["N", 0.956, 0.5541, 0.7352], ["N", 0.2442, 0.0116, 0.8038], ["Al", 0.236, 0.7565, 0.702], ["N", 0.8668, 0.411, 0.4617], ["Al", 0.7279, 0.8567, 0.5204], ["Al", 0.6763, 0.7781, 0.8666], ["Al", 0.0145, 0.1714, 0.7471], ["N", 0.8089, 0.3391, 0.6987], ["N", 0.3945, 0.2593, 0.7264], ["N", 0.0225, 0.1624, 0.9051], ["Al", 0.1087, 0.1709, 0.4885], ["Al", 0.3613, 0.2594, 0.8614], ["Al", 0.6087, 0.9821, 0.925], ["Al", 0.3585, 0.602, 0.5013], ["Al", 0.8819, 0.4744, 0.6911], ["Al", 0.5047, 0.4034, 0.624], ["N", 0.5578, 0.3595, 0.6696], ["Al", 0.1565, 0.8123, 0.5526], ["N", 0.3564, 0.7009, 0.6755], ["N", 0.7627, 0.1975, 0.4776], ["N", 0.4787, 0.9096, 0.6771], ["N", 0.5207, 0.0396, 0.8146], ["N", 0.3274, 0.4432, 0.7772], ["Al", 0.8081, 0.8447, 0.9336], ["N", 0.708, 0.7218, 0.4871], ["N", 0.5026, 0.6423, 0.7579], ["Al", 0.492, 0.143, 0.7122], ["N", 0.379, 0.3256, 0.5996], ["N", 0.6983, 0.5429, 0.9613], ["N", 0.103, 0.5461, 0.8784], ["Al", 0.0172, 0.8139, 0.6675], ["N", 0.3084, 0.3994, 0.873], ["N", 0.1105, 0.5301, 0.4662], ["N", 0.3172, 0.3493, 0.4648], ["Al", 0.577, 0.643, 0.5075], ["N", 0.2927, 0.7127, 0.8848], ["Al", 0.7151, 0.2618, 0.5882], ["N", 0.1801, 0.7672, 0.8212], ["N", 0.8875, 0.9344, 0.9002]]}, "structure_after_r2scan": {"lattice_angstrom": [[12.272, 0.0, 0.0], [0.0, 12.272, 0.0], [0.0, 0.0, 35.852]], "sites_fractional": [["Ga", 0.0574, 0.0451, 0.4242], ["Ga", 0.2733, 0.2468, 0.4274], ["Ga", 0.0384, 0.5119, 0.419], ["Ga", 0.2814, 0.7721, 0.4306], ["Ga", 0.4595, 0.9629, 0.4243], ["Ga", 0.8001, 0.2827, 0.4391], ["Ga", 0.5448, 0.5453, 0.4286], ["Ga", 0.6918, 0.6904, 0.4344], ["Sb", 0.1406, 0.3644, 0.3811], ["Sb", 0.3926, 0.1281, 0.3824], ["Sb", 0.1334, 0.8746, 0.3868], ["Sb", 0.3863, 0.6314, 0.3848], ["Sb", 0.6401, 0.377, 0.391], ["Sb", 0.8903, 0.1406, 0.3865], ["Sb", 0.63, 0.868, 0.3913], ["Sb", 0.8778, 0.6323, 0.3914], ["Ga", 0.0033, 0.2545, 0.3398], ["Ga", 0.2545, 0.0022, 0.3431], ["Ga", 0.9986, 0.7506, 0.3444], ["Ga", 0.2563, 0.5063, 0.3425], ["Ga", 0.5177, 0.2616, 0.3433], ["Ga", 0.7543, 0.006, 0.3466], ["Ga", 0.5058, 0.7565, 0.3422], ["Ga", 0.7579, 0.5028, 0.3456], ["Sb", 0.125, 0.125, 0.2995], ["Sb", 0.375, 0.375, 0.2995], ["Sb", 0.125, 0.625, 0.2995], ["Sb", 0.375, 0.875, 0.2995], ["Sb", 0.625, 0.125, 0.2995], ["Sb", 0.875, 0.375, 0.2995], ["Sb", 0.625, 0.625, 0.2995], ["Sb", 0.875, 0.875, 0.2995], ["Ga", 0.0, 0.0, 0.2567], ["Ga", 0.25, 0.25, 0.2567], ["Ga", 0.0, 0.5, 0.2567], ["Ga", 0.25, 0.75, 0.2567], ["Ga", 0.5, 0.0, 0.2567], ["Ga", 0.75, 0.25, 0.2567], ["Ga", 0.5, 0.5, 0.2567], ["Ga", 0.75, 0.75, 0.2567], ["Sb", 0.125, 0.375, 0.2139], ["Sb", 0.375, 0.125, 0.2139], ["Sb", 0.125, 0.875, 0.2139], ["Sb", 0.375, 0.625, 0.2139], ["Sb", 0.625, 0.375, 0.2139], ["Sb", 0.875, 0.125, 0.2139], ["Sb", 0.625, 0.875, 0.2139], ["Sb", 0.875, 0.625, 0.2139], ["Ga", 0.0, 0.25, 0.1711], ["Ga", 0.25, 0.0, 0.1711], ["Ga", 0.0, 0.75, 0.1711], ["Ga", 0.25, 0.5, 0.1711], ["Ga", 0.5, 0.25, 0.1711], ["Ga", 0.75, 0.0, 0.1711], ["Ga", 0.5, 0.75, 0.1711], ["Ga", 0.75, 0.5, 0.1711], ["Sb", 0.125, 0.125, 0.1284], ["Sb", 0.375, 0.375, 0.1284], ["Sb", 0.125, 0.625, 0.1284], ["Sb", 0.375, 0.875, 0.1284], ["Sb", 0.625, 0.125, 0.1284], ["Sb", 0.875, 0.375, 0.1284], ["Sb", 0.625, 0.625, 0.1284], ["Sb", 0.875, 0.875, 0.1284], ["Ga", 0.0023, 0.994, 0.0825], ["Ga", 0.2458, 0.2529, 0.0843], ["Ga", 0.0058, 0.4953, 0.0858], ["Ga", 0.2418, 0.756, 0.0835], ["Ga", 0.4939, 0.0057, 0.0863], ["Ga", 0.7431, 0.2508, 0.0858], ["Ga", 0.4916, 0.5038, 0.0843], ["Ga", 0.746, 0.7533, 0.0872], ["Sb", 0.1238, 0.377, 0.037], ["Sb", 0.3698, 0.1278, 0.0406], ["Sb", 0.113, 0.8634, 0.0331], ["Sb", 0.343, 0.6128, 0.0403], ["Sb", 0.613, 0.3708, 0.0425], ["Sb", 0.8576, 0.114, 0.0412], ["Sb", 0.6024, 0.8615, 0.0454], ["Sb", 0.8739, 0.6238, 0.0481], ["Ga", 0.9408, 0.2862, 0.01], ["Ga", 0.2308, 0.018, 0.9972], ["Ga", 0.9897, 0.693, 0.9914], ["Ga", 0.206, 0.5271, 0.981], ["Ga", 0.4613, 0.2783, 0.9966], ["Ga", 0.7243, 0.9808, 0.0031], ["Ga", 0.4719, 0.7372, 0.0015], ["Ga", 0.7574, 0.4914, 0.0076], ["N", 0.4984, 0.5462, 0.9053], ["N", 0.6721, 0.4524, 0.8492], ["Al", 0.0233, 0.4887, 0.8387], ["Al", 0.3372, 0.8349, 0.5895], ["N", 0.266, 0.7019, 0.477], ["Al", 0.4434, 0.0082, 0.6393], ["N", 0.5085, 0.2483, 0.8737], ["Al", 0.8946, 0.0403, 0.7936], ["Al", 0.8008, 0.866, 0.6368], ["Al", 0.6827, 0.4653, 0.5755], ["N", 0.1952, 0.7919, 0.6039], ["Al", 0.8366, 0.2259, 0.8253], ["Al", 0.5449, 0.2217, 0.9235], ["N", 0.2934, 0.8801, 0.5414], ["N", 0.4388, 0.8312, 0.816], ["Al", 0.4335, 0.3867, 0.4931], ["Al", 0.1447, 0.6548, 0.6219], ["N", 0.7364, 0.9416, 0.677], ["Al", 0.6785, 0.2409, 0.5163], ["Al", 0.7301, 0.677, 0.579], ["N", 0.8281, 0.9589, 0.5122], ["N", 0.435, 0.0244, 0.7464], ["N", 0.5963, 0.3451, 0.5898], ["Al", 0.8748, 0.6767, 0.7201], ["Al", 0.4951, 0.9384, 0.8521], ["Al", 0.8933, 0.6185, 0.6296], ["Al", 0.7771, 0.0353, 0.7185], ["N", 0.7987, 0.4123, 0.7771], ["Al", 0.6822, 0.2721, 0.6795], ["N", 0.8686, 0.3872, 0.9797], ["Al", 0.6798, 0.0697, 0.6508], ["Al", 0.487, 0.6425, 0.5761], ["N", 0.6174, 0.9019, 0.5487], ["Al", 0.5555, 0.5519, 0.8572], ["Al", 0.0157, 0.8653, 0.8914], ["Al", 0.5133, 0.9228, 0.7786], ["Al", 0.3173, 0.4542, 0.5838], ["Al", 0.9246, 0.8385, 0.5784], ["Al", 0.5459, 0.1754, 0.8285], ["Al", 0.0775, 0.0399, 0.5492], ["Al", 0.8893, 0.266, 0.658], ["Al", 0.2625, 0.0253, 0.4763], ["Al", 0.5915, 0.8614, 0.5966], ["N", 0.6834, 0.2437, 0.8247], ["N", 0.5903, 0.6956, 0.6875], ["N", 0.9045, 0.727, 0.9497], ["Al", 0.7589, 0.4033, 0.9402], ["Al", 0.0034, 0.6173, 0.9137], ["Al", 0.8213, 0.471, 0.8591], ["N", 0.6063, 0.6788, 0.837], ["Al", 0.6686, 0.3762, 0.7973], ["Al", 0.2377, 0.0317, 0.8567], ["N", 0.1183, 0.6918, 0.6719], ["N", 0.2919, 0.5144, 0.9383], ["N", 0.8274, 0.6032, 0.6778], ["Al", 0.4653, 0.503, 0.7795], ["Al", 0.8147, 0.4359, 0.5086], ["Al", 0.3783, 0.0727, 0.7933], ["Al", 0.0949, 0.3414, 0.6898], ["Al", 0.3408, 0.5531, 0.6513], ["Al", 0.6979, 0.6434, 0.6524], ["N", 0.3944, 0.4929, 0.6989], ["N", 0.6452, 0.1308, 0.701], ["Al", 0.2738, 0.1806, 0.7033], ["N", 0.0801, 0.3208, 0.5887], ["N", 0.1175, 0.0682, 0.597], ["N", 0.4437, 0.6952, 0.5259], ["Al", 0.4822, 0.374, 0.7115], ["Al", 0.0158, 0.27, 0.5481], ["N", 0.1243, 0.5079, 0.801], ["Al", 0.1598, 0.1687, 0.9208], ["N", 0.9819, 0.7555, 0.4789], ["N", 0.4395, 0.5318, 0.6099], ["Al", 0.9867, 0.442, 0.9513], ["Al", 0.3729, 0.9404, 0.7108], ["N", 0.3579, 0.9118, 0.461], ["Al", 0.3371, 0.2329, 0.6391], ["Al", 0.0942, 0.5963, 0.7104], ["Al", 0.4082, 0.4286, 0.9179], ["N", 0.9519, 0.7974, 0.7136], ["Al", 0.8655, 0.6832, 0.5023], ["N", 0.1546, 0.4581, 0.7125], ["Al", 0.4805, 0.2615, 0.5635], ["Al", 0.3583, 0.0551, 0.9169], ["N", 0.4289, 0.5569, 0.8261], ["N", 0.7722, 0.679, 0.7592], ["N", 0.7611, 0.3571, 0.5454], ["N", 0.0612, 0.574, 0.9643], ["N", 0.3574, 0.9489, 0.8764], ["N", 0.2042, 0.0794, 0.5204], ["Al", 0.8227, 0.0474, 0.5576], ["N", 0.2156, 0.6454, 0.7407], ["Al", 0.4047, 0.3052, 0.7734], ["Al", 0.998, 0.4353, 0.4853], ["Al", 0.2789, 0.4998, 0.7333], ["Al", 0.9669, 0.897, 0.4983], ["Al", 0.9433, 0.919, 0.7398], ["Al", 0.1228, 0.9049, 0.8165], ["Al", 0.9827, 0.0339, 0.6221], ["N", 0.9509, 0.1357, 0.5405], ["N", 0.0674, 0.945, 0.6562], ["N", 0.091, 0.3549, 0.9269], ["Al", 0.6447, 0.3166, 0.8703], ["Al", 0.1807, 0.9436, 0.6217], ["Al", 0.5816, 0.0433, 0.5631], ["N", 0.395, 0.2126, 0.8116], ["N", 0.5315, 0.2935, 0.5153], ["N", 0.76, 0.5581, 0.61], ["Al", 0.9957, 0.2933, 0.8923], ["N", 0.1227, 0.6667, 0.5375], ["Al", 0.0078, 0.5959, 0.5549], ["Al", 0.9644, 0.0522, 0.8783], ["N", 0.7958, 0.8202, 0.8328], ["N", 0.1521, 0.1113, 0.7254], ["N", 0.5795, 0.0111, 0.6161], ["N", 0.4759, 0.7137, 0.9526], ["N", 0.6146, 0.8428, 0.7514], ["Al", 0.1579, 0.6803, 0.8665], ["Al", 0.7826, 0.953, 0.8607], ["N", 0.6213, 0.594, 0.5547], ["Al", 0.8444, 0.5512, 0.7783], ["Al", 0.1083, 0.2078, 0.621], ["Al", 0.3577, 0.8055, 0.5042], ["Al", 0.2109, 0.4043, 0.493], ["N", 0.6335, 0.921, 0.8773], ["N", 0.9846, 0.3976, 0.6585], ["Al", 0.1714, 0.6508, 0.7877], ["N", 0.2702, 0.1547, 0.8847], ["Al", 0.7503, 0.825, 0.7807], ["Al", 0.8636, 0.309, 0.7483], ["Al", 0.4697, 0.765, 0.6552], ["Al", 0.3755, 0.6411, 0.92], ["Al", 0.4873, 0.6923, 0.8083], ["Al", 0.6151, 0.8693, 0.6987], ["Al", 0.3233, 0.8134, 0.8508], ["Al", 0.0671, 0.44, 0.7556], ["N", 0.3154, 0.4642, 0.5282], ["N", 0.4476, 0.3148, 0.9487], ["N", 0.9927, 0.1608, 0.6505], ["N", 0.0154, 0.5765, 0.6041], ["N", 0.018, 0.3095, 0.7361], ["Al", 0.0504, 0.065, 0.6867], ["N", 0.0807, 0.3125, 0.5023], ["Al", 0.0754, 0.4432, 0.618], ["N", 0.8781, 0.5072, 0.9127], ["N", 0.8576, 0.0744, 0.8427], ["Al", 0.8954, 0.7143, 0.8443], ["N", 0.0103, 0.7283, 0.8776], ["Al", 0.3167, 0.0323, 0.5572], ["N", 0.5436, 0.3816, 0.7656], ["Al", 0.8694, 0.0934, 0.4915], ["Al", 0.6299, 0.6925, 0.7417], ["Al", 0.1792, 0.9872, 0.7545], ["N", 0.8944, 0.1861, 0.7795], ["Al", 0.801, 0.6222, 0.9361], ["N", 0.0946, 0.9627, 0.8645], ["N", 0.3901, 0.1184, 0.67], ["N", 0.3265, 0.9761, 0.609], ["N", 0.2427, 0.8866, 0.7213], ["N", 0.7142, 0.933, 0.9563], ["Al", 0.1939, 0.4471, 0.9035], ["N", 0.8326, 0.7489, 0.5494], ["N", 0.4472, 0.1128, 0.5559], ["N", 0.8081, 0.9531, 0.7634], ["N", 0.8609, 0.969, 0.6003], ["N", 0.2358, 0.0694, 0.9506], ["Al", 0.4563, 0.6266, 0.7088], ["N", 0.1882, 0.123, 0.4448], ["N", 0.5034, 0.0762, 0.9328], ["N", 0.4671, 0.7722, 0.6039], ["N", 0.0034, 0.041, 0.4737], ["N", 0.9188, 0.5388, 0.5184], ["N", 0.7118, 0.718, 0.9123], ["N", 0.9231, 0.3513, 0.852], ["N", 0.204, 0.2545, 0.6621], ["N", 0.9217, 0.7728, 0.6276], ["N", 0.686, 0.2935, 0.919], ["N", 0.0354, 0.9586, 0.779], ["Al", 0.5916, 0.6292, 0.9352], ["N", 0.8952, 0.5745, 0.8281], ["N", 0.6917, 0.7708, 0.6197], ["Al", 0.3028, 0.4711, 0.8263], ["Al", 0.1117, 0.6679, 0.4867], ["N", 0.7557, 0.2071, 0.6364], ["N", 0.22, 0.5155, 0.621], ["N", 0.0366, 0.8945, 0.5463], ["N", 0.6989, 0.1384, 0.5558], ["N", 0.4933, 0.5271, 0.4787], ["N", 0.9316, 0.06, 0.717], ["N", 0.9591, 0.5478, 0.7362], ["N", 0.243, 0.0068, 0.8041], ["Al", 0.2366, 0.7481, 0.7025], ["N", 0.8678, 0.4054, 0.4614], ["Al", 0.7291, 0.8483, 0.5215], ["Al", 0.673, 0.7716, 0.8658], ["Al", 0.0139, 0.1634, 0.7472], ["N", 0.811, 0.3296, 0.6993], ["N", 0.3953, 0.2512, 0.7263], ["N", 0.019, 0.1574, 0.9054], ["Al", 0.107, 0.1609, 0.4881], ["Al", 0.36, 0.2548, 0.8612], ["Al", 0.6066, 0.9751, 0.9251], ["Al", 0.3595, 0.5917, 0.5013], ["Al", 0.8837, 0.4655, 0.692], ["Al", 0.5047, 0.3954, 0.625], ["N", 0.5601, 0.3517, 0.6701], ["Al", 0.1567, 0.8034, 0.5531], ["N", 0.3568, 0.6925, 0.6757], ["N", 0.762, 0.1888, 0.4774], ["N", 0.4789, 0.9011, 0.6773], ["N", 0.5214, 0.0339, 0.8145], ["N", 0.3273, 0.4335, 0.7763], ["Al", 0.8071, 0.8372, 0.9328], ["N", 0.7097, 0.7127, 0.4874], ["N", 0.5007, 0.6346, 0.7578], ["Al", 0.4917, 0.1345, 0.7123], ["N", 0.3788, 0.3161, 0.6004], ["N", 0.6978, 0.5375, 0.9607], ["N", 0.1018, 0.5423, 0.8794], ["Al", 0.0169, 0.8056, 0.6679], ["N", 0.3062, 0.3947, 0.8722], ["N", 0.11, 0.5198, 0.4668], ["N", 0.3168, 0.3397, 0.4647], ["Al", 0.5781, 0.6348, 0.5075], ["N", 0.2896, 0.7115, 0.8866], ["Al", 0.7141, 0.2528, 0.5892], ["N", 0.1811, 0.7617, 0.8216], ["N", 0.8863, 0.9286, 0.9001]]}, "definitions": "The barrier for holes is the channel's valence edge less the insulator's, and that for electrons is the insulator's conduction edge less the channel's. By our own rule, the glass's valence edge passes over one filled level for every 20 anions, which in oxides usually puts it 0.2 to 0.7 eV under the highest, and with nitrogen can put it further. Its conduction edge passes over up to as many empty levels that are spread over fewer than ten atoms.", "run_times": ["r²SCAN and HSE06 on the channel's crystal in our DFT code (8 atoms): 64 s on 16 vCPUs (AMD EPYC).", "melt, quench and vibrations of the glass with PET-MAD, 6 runs (142 atoms): 3,089 to 3,964 s each on 4 vCPUs (AMD EPYC).", "r²SCAN relaxation of the glass in our DFT code, 6 runs (142 atoms): 77 to 174 s each on 16 vCPUs (AMD EPYC, Intel Xeon).", "levels of the glass in our DFT code, once with HSE06 and twice with dielectric-dependent PBE0, 6 runs (142 atoms): 147 to 551 s each on 16 vCPUs (AMD EPYC, Intel Xeon).", "melt and quench of the insulator on the channel with PET-MAD, 10 runs (316 atoms): 843 to 2,237 s each on 16 vCPUs (AMD EPYC, Intel Xeon).", "r²SCAN relaxation of the stack in our DFT code, 10 runs (316 atoms): 329 to 749 s each on 16 vCPUs (AMD EPYC, Intel Xeon)."]}